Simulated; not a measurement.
{"formula": "Fe3Sb2O4Br4", "space_group": "Cmce", "property": "one free layer's structure and bands, and the energy to peel it off the crystal", "method": {"name": "r²SCAN+U+rVV10 (U = 2.5 eV on Fe), with HSE06 for the gap that is marked so", "program": "dft", "known_error": "Layers with moments or a Hubbard U are all but untested against measurement, and in our tests of r²SCAN+rVV10 on others its exfoliation energies lay within the wide scatter of measurements for three crystals and 35% under the one measurement for a fourth, the gaps of 11 monolayers were on average a fifth narrower than tunnelling spectra give on a substrate (which itself narrows them), and the ionisation energies of three dichalcogenides were within 0.15 eV of the usual values on a substrate, so that with the narrow gaps their affinities came out 0.4 to 0.6 eV too large, while wide-gap BN's ionisation energy was 1.5 eV too small. Those tests were all without HSE06."}, "notes": ["X lies along the layer's a, and Y along its b.", "The layer's gap and levels depend on the Hubbard U, and on the program: in our tests on three such layers, two programs' gaps differed by 0.03 to 0.5 eV.", "The layer's other figures leave out spin–orbit coupling.", "The free layer keeps the order of spins that it has within the crystal, and no other was tried.", "The layer was relaxed with about 14 Å of vacuum between its images, keeping its symmetry, and wasn't tested for distortions or unstable vibrations. Its cell is converged to about 0.3% by its stress, with any steps made between relaxations in fixed cells.", "The space group and the ground state are the bulk crystal's, as are the sizes of the errors in the later notes, though their warnings about the method hold for the layer too.", "The remaining notes are on the crystal's structure and ground state.", "In our tests on oxides, the gap in r²SCAN with a U missed measured ones by 0.5 eV on average, and was about as often too wide as too narrow.", "r²SCAN+U+rVV10 can choose the wrong magnetic order, or give one to a crystal that really has none."], "caution": "Some of these results are doubtful; see the notes after them.", "structure": {"free_layer": {"layer_group_in_its_standard_setting": "pb2n", "cell": {"a": 6.301, "b": 14.426, "gamma": 90.0}, "columns": ["element", "x", "y", "height_Å", "moment_within_its_sphere_μB"], "atoms": [["Fe", 0.2448, 0.247, -0.085, 3.31], ["Fe", 0.7448, 0.253, -0.085, -3.31], ["Fe", 0.4978, 0.5, 0.0, -3.29], ["Fe", 0.9978, 0.0, 0.0, 3.29], ["Fe", 0.2448, 0.753, 0.085, 3.31], ["Fe", 0.7448, 0.747, 0.085, -3.31], ["Sb", 0.4971, 0.0546, -1.402, 0.0], ["Sb", 0.9971, 0.4454, -1.402, 0.0], ["Sb", 0.4971, 0.9454, 1.402, 0.0], ["Sb", 0.9971, 0.5546, 1.402, 0.0], ["O", 0.0002, 0.3262, -0.497, 0.0], ["O", 0.5002, 0.1738, -0.497, 0.0], ["O", 0.1924, 0.5, 0.0, -0.04], ["O", 0.3047, 0.0, 0.0, 0.03], ["O", 0.6924, 0.0, 0.0, 0.04], ["O", 0.8047, 0.5, 0.0, -0.03], ["O", 0.0002, 0.6738, 0.497, 0.0], ["O", 0.5002, 0.8262, 0.497, 0.0], ["Br", 0.0187, 0.122, -2.039, 0.03], ["Br", 0.5187, 0.378, -2.039, -0.03], ["Br", 0.494, 0.659, -1.589, -0.03], ["Br", 0.994, 0.841, -1.589, 0.03], ["Br", 0.494, 0.341, 1.589, -0.03], ["Br", 0.994, 0.159, 1.589, 0.03], ["Br", 0.0187, 0.878, 2.039, 0.03], ["Br", 0.5187, 0.622, 2.039, -0.03]], "relaxed_in": "r²SCAN+U+rVV10 (U = 2.5 eV on Fe)"}, "bulk_crystal": {"cell": {"a": 6.302, "b": 12.322, "c": 14.526}, "sites": [["Fe", "4a", 0, 0, 0], ["Fe", "8e", 0.25, 0.012, 0.25], ["Sb", "8f", 0, 0.1144, 0.4458], ["O", "8d", 0.3052, 0, 0], ["O", "8f", 0, 0.0417, 0.3262], ["Br", "8f", 0, 0.1255, 0.8395], ["Br", "8f", 0, 0.1669, 0.122]], "relaxed_in": "r²SCAN+U+rVV10 (U = 2.5 eV on Fe)", "starting_structure": "a measured one from the Crystallography Open Database"}}, "values": {"exfoliation_energy_meV_per_Å2": 16.5, "exfoliation_energy_meV_per_atom": 58, "layer_band_gap_eV": 2.38, "layer_gap_is_direct": null, "layer_least_direct_gap_eV": 2.39, "layer_least_direct_gap_at": "X", "layer_band_gap_hse06_eV": 2.79, "layer_band_gap_with_spin_orbit_eV": 2.36, "layer_ionisation_energy_eV": 6.24, "layer_electron_affinity_eV": 3.86, "layer_magnetic_order": "antiferromagnetic", "layer_thickness_between_outermost_nuclei_Å": 4.08, "layer_strain_when_freed_percent": {"least": -0.7, "greatest": 0.0}, "layer_spacing_in_the_crystal_Å": 6.16, "shortest_contact_between_layers_Å": 3.56}, "ground_state": {"method": "r²SCAN+U+rVV10", "program": "dft", "energy_above_hull_meV_per_atom": 0, "magnetic_order": "antiferromagnetic"}, "notes_on_the_results": {"notes": ["The layer's gap comes out indirect, with its valence top at S and its conduction bottom at X, but by under 0.1 eV, too little for the method to settle.", "In HSE06, by the DFT code, at the same positions and without spin–orbit coupling, the layer's gap is 2.79 eV. The crystal's gap in HSE06 is 2.77 eV.", "In the DFT code's r²SCAN+U+rVV10, the layer's gap is 2.36 eV with spin–orbit coupling and 2.38 eV without. The run with the coupling was started with the spins along the layer's normal.", "Its electrons with a Hubbard U keep the orbitals that they fill in the crystal.", "The shortest contact between the crystal's layers is Sb–Br, which may be partly a chemical bond, unlike those in the van der Waals crystals of our tests."]}, "run_times": {"this_property": ["r²SCAN+U+rVV10 single point, 12 runs (26 atoms, spin-polarised): from 22 s to 49 s (both of those: 40 k-points) on 16 vCPUs (AMD EPYC), summing to 8.2 min.", "r²SCAN+U+rVV10 relaxation in a fixed cell, 4 runs (26 atoms, 8 k-points, spin-polarised, cell with vacuum): from 44 s (6 steps) to 1.7 min (10 steps) on 16 vCPUs (AMD EPYC), summing to 4.8 min.", "r²SCAN+U+rVV10 single point with band energies, 7 runs (26 atoms, spin-polarised, cell with vacuum): from 47 s (4 k-points, bands at 14 k-points) to 3.5 min (8 k-points, bands at 40 k-points) on 16 vCPUs (AMD EPYC), summing to 16 min.", "HSE06 single point with band energies, 4 runs (26 atoms, spin-polarised): from 85 s (4 k-points, bands at 1 k-point, cell with vacuum) to 2.2 min (24 k-points, bands at 3 k-points) on 32 vCPUs, summing to 7.3 min.", "PBEsol+U single point, 2 runs (26 atoms, 3 k-points, spin-polarised, cell with vacuum): 39 to 44 s each on 4 vCPUs (AMD EPYC).", "PBEsol+U search for the lowest filling of the orbitals, 2 runs (26 atoms, spin-polarised, light settings): 1.7 min (9 k-points) and 3.5 min (3 k-points, cell with vacuum) on 4 vCPUs (AMD EPYC).", "PBEsol+U single point, 2 runs (26 atoms, 9 k-points, spin-polarised): 27 to 36 s each on 4 vCPUs (AMD EPYC).", "r²SCAN+U+rVV10+SOC single point with band energies (26 atoms, 4 k-points, bands at 14 k-points, cell with vacuum): 90 s on 16 vCPUs (AMD EPYC).", "Together these used 13 vCPU-hours."]}}